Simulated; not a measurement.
{"conductor": "Al3Lu (L12)", "fault": "antiphase boundary on (1 1 0), with the vector 1/2[1 -1 0]", "series": ["Planar faults in Al3Lu (L12)"], "method_of_the_energies": "Plane-wave PAW DFT in our DFT code, at 0 K, without vibrations or spin–orbit coupling. The periodic cell has 52 atoms, and two faults about 19 Å apart, which an inversion makes alike. r²SCAN relaxed its atoms (to 0.015 eV/Å, on a coarser mesh, and without the program's test for saddles) and its third vector. The energies are single points on a mesh of 496 k-points in the whole zone, in 2 layers along the normal, with a Gaussian smearing of 0.15 eV extrapolated to none, and with the search for lower electronic states on. Those in PBEsol and RPBE are on r²SCAN's structures, scaled evenly to each method's own bulk volume. The plane waves fade out smoothly around 450 eV in r²SCAN, 450 eV in PBEsol and 450 eV in RPBE. The fault's energy is the excess over the perfect crystal, on the same k-points in the plane, so that much of their error cancels.", "method_of_the_resistance": "Landauer transmission at zero bias between two semi-infinite perfect crystals, from plane-wave PAW DFT in our DFT code, in r²SCAN, PBEsol and LAK (the meta-GGA of Lebeda, Aschebrock and Kümmel), all on one structure. The junction's potential comes from a slab of 68 atoms, with about 15 Å or more of each crystal, k-points that span 38 Å or more, a Gaussian smearing of 0.1 eV and no search for lower electronic states. The program then solved that slab again with Fermi–Dirac occupations at 300 K, on k-points that it chose for an error of 2% in the resistance (384 inequivalent ones in r²SCAN, where the table of runs counts the first run's). Each crystal's potential comes from a bulk run of its own. The plane waves fade out smoothly around 300 eV in r²SCAN, 300 eV in PBEsol and 570 eV in LAK. The conductance per area, G, is averaged over the electrons' energies at 300 K, with the atoms at rest, and is summed over 1,237 inequivalent k-points in r²SCAN, which the program refined. With G₁ and G₂ the perfect crystals' ballistic conductances, the specific resistance is 1/G − (1/G₁ + 1/G₂)/2, a formula that takes the arriving electrons' directions to be randomised. 1 fΩ m² is 10⁻¹⁵ Ω m². The junction is one fault of the periodic cell, cut midway to the next on each side, and not relaxed again.", "structure_found_by": "The crystal above a plane was moved by the vector. r²SCAN relaxed that from a shaken start, in its smallest repeat. So it's the sharp fault, with no search for a wider or rebuilt one.", "tests": "For four faults in Cu, Ru and NiAl, a cell about 1.5 times as long, on finer meshes, changed the energy by under 1% and the resistance by under 3%. On 15 ordered grain boundaries in 11 conductors, 25 Å of each crystal in the slab changed the resistance by at most 0.5%. As a second code, SIESTA with TBtrans repeated 21 of our smaller general boundaries and faults in PBEsol, on the same structures and by the same formula. Of those, 9 had guests, and all were drawn at random. Our DFT code's whole resistance differed from SIESTA's by a median 0.9%, and by at most 19%.", "lab_check": "We found no usable measurement of the resistance of a boundary or fault in such a compound. On elemental metals' clean boundaries this method missed its lab check, as in earlier studies, since real polycrystals resisted up to several times as much. These energies haven't been compared with measurements.", "geometry": {"r²SCAN_lattice_constants_A": [4.16, 4.16, 4.16], "further_slide_as_it_relaxed_A": 0.0}, "energy_J_m2": {"r²SCAN": 0.688, "PBEsol": 0.633, "RPBE": 0.546}, "resistance": {"r²SCAN": {"specific_resistance_fOhm_m2": 1.47, "conductance_per_fOhm_m2": 0.3102, "perfect_crystal's_ballistic_conductance_per_fOhm_m2": 0.571, "percent_of_channels_reflected": 45.7, "program's_estimate_of_the_k_sum's_error_in_the_conductance_percent": 1.5}, "PBEsol": {"specific_resistance_fOhm_m2": 1.4, "conductance_per_fOhm_m2": 0.3266, "perfect_crystal's_ballistic_conductance_per_fOhm_m2": 0.601, "percent_of_channels_reflected": 45.7, "program's_estimate_of_the_k_sum's_error_in_the_conductance_percent": 1.4}, "LAK": {"specific_resistance_fOhm_m2": 1.43, "conductance_per_fOhm_m2": 0.3134, "perfect_crystal's_ballistic_conductance_per_fOhm_m2": 0.567, "percent_of_channels_reflected": 44.7, "program's_estimate_of_the_k_sum's_error_in_the_conductance_percent": 1.3}}, "its_range_across_methods_as_percent_of_their_mean": 5.1, "resistivity_that_one_such_fault_across_a_line_every_10_nm_would_add_uOhm_cm": {"r²SCAN": 14.7, "PBEsol": 14.0, "LAK": 14.3}, "copper_by_the_same_methods": {"of": "the mean of six asymmetric high-angle grain boundaries", "specific_resistance_fOhm_m2": {"r²SCAN": 0.185, "PBEsol": 0.184, "LAK": 0.19}, "this_one's_over_that": {"r²SCAN": 7.9, "PBEsol": 7.6, "LAK": 7.5}}, "the_fault": {"about": "In r²SCAN, against the perfect crystal with as many atoms. An atom is disturbed if its dozen or so nearest neighbours lie, as a root mean square, over 0.29 Å from their places on either side, where one of the wrong element counts as missing.", "repeat's_area_A2": 24.5, "excess_volume_A3_per_A2": 0.2, "disturbed_atoms_per_nm2": 24.5, "thickness_of_their_layer_A": 3.2, "change_in_pairs_within_3.55_A_per_nm2": {"Al–Al": 4.1, "Al–Lu": -8.2, "Lu–Lu": 4.1}, "shortest_distances_A": {"Al–Al": {"here": 2.84, "in_the_bulk": 2.94}, "Al–Lu": {"here": 2.89, "in_the_bulk": 2.94}, "Lu–Lu": {"here": 3.23, "in_the_bulk": 4.16}}, "roomiest_hole's_distance_to_its_atoms_A": {"here": 2.09, "in_the_bulk": 2.08}}, "structure": {"repeat_in_the_plane_A": [[4.1599, 0.0, 0.0], [0.0, 5.883, 0.0]], "lower_crystal": {"fills_the_heights_below_A": -0.735, "vectors_A": [[-4.1599, 0.0, 0.0], [0.0, -5.883, 0.0], [0.0, 2.9415, 2.9415]], "atoms_A": [["Lu", 0.0, 2.941, -2.942], ["Al", -2.08, 4.412, -1.471], ["Al", 0.0, 2.941, 0.0], ["Al", -2.08, 1.471, -1.471]]}, "atoms_between_A": [["Al", 0.0, 2.942, 0.0], ["Lu", 0.0, 0.0, 0.0], ["Al", 2.08, 4.412, 1.475], ["Al", 2.08, 1.469, 1.476], ["Lu", 0.001, 2.94, 2.945], ["Al", 0.001, -0.002, 2.946], ["Al", 2.081, 4.409, 4.426], ["Al", 2.08, 1.469, 4.426], ["Al", 0.002, 2.938, 5.89], ["Lu", 0.001, -0.004, 5.919], ["Al", 2.081, 1.462, 7.387], ["Al", 2.081, 4.413, 7.387], ["Lu", 0.001, 2.938, 8.781], ["Al", 0.002, -0.003, 8.925], ["Al", 2.083, 1.417, 10.396], ["Al", 2.081, 4.459, 10.397], ["Al", 0.002, -0.005, 11.868], ["Lu", 0.002, 2.937, 12.011], ["Al", 2.083, 4.411, 13.406], ["Al", 2.083, 1.462, 13.406], ["Lu", 0.003, -0.006, 14.872], ["Al", 0.003, 2.936, 14.905], ["Al", 2.083, 1.463, 16.369], ["Al", 2.083, 4.407, 16.369], ["Al", 0.003, -0.007, 17.847], ["Lu", 0.003, 2.935, 17.852], ["Al", 2.083, 4.405, 19.322], ["Al", 2.083, 1.463, 19.322]], "upper_crystal": {"fills_the_heights_above_A": 20.058, "vectors_A": [[-4.1599, 0.0, 0.0], [0.0, -5.883, 0.0], [0.0, 2.9415, 2.9415]], "atoms_A": [["Lu", 4.163, -2.949, 17.852], ["Al", 2.083, -1.478, 19.322], ["Al", 4.163, -2.949, 20.793], ["Al", 2.083, -4.42, 19.322]]}}, "run_times": ["r²SCAN relaxation of the bulk, in our DFT code (4 atoms): 10 s on one H100.", "r²SCAN relaxation of the faulted cell, in our DFT code (52 atoms): 227 s on 16 vCPUs (Intel Xeon).", "r²SCAN single points of the grains' perfect crystals, in our DFT code, 2 runs (4 atoms): 6 to 103 s each on 16 vCPUs (AMD EPYC 9R45, Intel Xeon 6975P-C).", "r²SCAN single point of the bicrystal, in our DFT code (52 atoms): 470 s on 32 vCPUs (AMD EPYC 9755).", "PBEsol relaxation of the bulk, in our DFT code (4 atoms): 11 s on 16 vCPUs (Intel Xeon).", "PBEsol single point of the bicrystal, in our DFT code (52 atoms): 376 s on 32 vCPUs (AMD EPYC).", "PBEsol single points of the grains' perfect crystals, in our DFT code (4 atoms): 205 s on 16 vCPUs (Intel Xeon).", "RPBE relaxation of the bulk, in our DFT code (4 atoms): 8 s on 16 vCPUs (AMD EPYC).", "RPBE single point of the bicrystal, in our DFT code (52 atoms): 485 s on 32 vCPUs (AMD EPYC).", "RPBE single points of the grains' perfect crystals, in our DFT code (4 atoms): 65 s on 16 vCPUs (Intel Xeon 6975P-C).", "r²SCAN transmission in our DFT code (68 atoms): 807 s on 32 vCPUs (AMD EPYC).", "PBEsol transmission in our DFT code (68 atoms): 1,286 s on 32 vCPUs (Intel Xeon).", "LAK transmission in our DFT code (68 atoms): 17,582 s on 32 vCPUs (AMD EPYC 9755)."]}